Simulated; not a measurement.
{"formula": "Rb3Tl2I5", "space_group": "C2/m", "property": "point defect", "of": {"defect": "O on I's site", "site": ["I", "2c", 0, 0, 0.5]}, "method": {"name": "HSE06 supercell at one k-point, with the atoms held where r²SCAN+rVV10 left them after a search in PBEsol, and corrected for its size", "program": "VASP 6.6.1, with our DFT code for the band gap and the permittivities, and pydefect 0.10.1 for the correction"}, "notes": ["In such a compound of Tl, HSE06's gap may be too wide as well as too narrow, and the levels' depths err with it.", "The remaining notes are on the crystal's structure and ground state.", "Without spin–orbit coupling, the gap in r²SCAN+rVV10 of a halide of Tl or Pb is typically about 10% too narrow.", "With spin–orbit coupling a gap in r²SCAN+rVV10 is usually too narrow, so it needn't be nearer the real one than the gap without."], "caution": "Some of these results are doubtful; see the notes after them.", "values": {"host_band_gap_eV": 3.81, "stable_charges": [1, -1], "further_charges_may_be_stable": true, "transition_levels": [{"charges": "+1/-1", "above_valence_band_eV": 1.09, "below_conduction_band_eV": 2.72}]}, "structure": {"cell": {"a": 16.777, "b": 5.072, "c": 12.377, "beta": 119.38}, "sites": [["Rb", "2a", 0, 0, 0], ["Rb", "4i", 0.2038, 0, 0.7958], ["Tl", "4i", 0.4021, 0, 0.5961], ["I", "2c", 0, 0, 0.5], ["I", "4i", 0.1962, 0, 0.3111], ["I", "4i", 0.402, 0, 0.1075]], "relaxed_in": "r²SCAN+rVV10", "starting_structure": "a calculated one from the Alexandria database"}, "ground_state": {"method": "r²SCAN+rVV10", "program": "our DFT code", "energy_above_hull_meV_per_atom": 13, "magnetic_order": "none"}, "notes_on_the_results": {"notes": ["Charges from +1 to −1 were calculated, in a supercell of 50 atoms whose images lie 12.4 Å apart. There, at one mean-value k-point, away from Γ, VASP relaxed twelve defect structures with PBEsol, and then, with r²SCAN+rVV10, the best at each charge that the defect held. A relaxation stops, often at its first step in the second functional, once it is predicted to gain under 4 meV more in the first or 8 meV in the second, and that gain is counted. One that runs out of steps may have up to 50 meV left. The size correction (after Kumagai and Oba) uses a static permittivity of 6.9 to 8.9 by axis. Of three sites it is on the one that is lowest at a charge of −1, by 0.03 and 0.55 eV in PBEsol. Its other charges were started only there, and on another site its levels may differ.", "VASP then ran HSE06 on three of the defect's structures and on the perfect cell, with the atoms held. Those are the states that were stable in r²SCAN or might become so, and the hybrid hasn't tested any other charge. The valence-band top is the perfect cell's highest level, moved by r²SCAN's step from its k-point to the true top, and the gap of 3.8 eV is HSE06's by our DFT code. These values leave out spin–orbit coupling, which narrows the ground state's gap by 0.44 eV.", "As the Fermi level rises through the gap, the defect's charge goes from +1 to −1. (+1/−1) lies 1.09 eV above the valence-band top and 2.72 eV below the conduction-band bottom. It takes more than one electron at once, but there the charge 0 lies 0.00 eV higher, so near that a negative U isn't shown.", "Counting from the valence-band top, the study from r²SCAN+rVV10's energies, in the same gap, has (+1/0) at 0.69 eV; (0/−1) at 1.01 eV.", "At a charge of −1, it has 4 Tl at 2.55 Å and 2 Rb at 3.23 Å, where I had 4 Tl at 3.53 Å and 2 Rb at 3.58 Å, and 4 Tl atoms have moved 1.0 Å towards the defect's site. At a charge of +1, it has 1 I at 1.94 Å, 2 Tl at 2.74 Å and 1 Rb at 3.10 Å, where I had 4 Tl at 3.53 Å and 2 Rb at 3.58 Å (of which 1 Rb is now 4.40 Å away and 2 Tl are now 5.63 Å away), and lies 2.4 Å off the site, and one Rb atom has moved 0.9 Å towards the defect's site.", "At a charge of +1 it has moved so far that it is really an interstitial beside a vacancy. Only the nearest neighbours are listed, so longer bonds may be left out."], "on_the_method": {"known_error": "Only two deep acceptors' levels were checked, which were 0.06 and 0.13 eV deeper than measured."}}, "run_times": {"this_property": ["Our DFT code, r²SCAN single point, 2 runs (10 atoms): 10 s (20 k-points) and 22 s (108 k-points) on 4 vCPUs (Intel Xeon).", "Our DFT code, r²SCAN single point with band energies (10 atoms, 20 k-points, bands at 62 k-points): 12 s on 16 vCPUs (Intel Xeon).", "Our DFT code, r²SCAN single point with band energies, 2 runs (10 atoms): 16 s (54 k-points, bands at 4 k-points) and 44 s (20 k-points, bands at 44 k-points) on 4 vCPUs (Intel Xeon).", "Our DFT code, HSE06 single point with band energies (10 atoms, 16 k-points, bands at 4 k-points): 77 s on 16 vCPUs (AMD EPYC).", "Our DFT code, r²SCAN DFPT Γ-point phonons, permittivity and Born charges with their ground state (10 atoms, 20 k-points, further k-points of its own for the field's response): 71 s on 16 vCPUs (Intel Xeon).", "pydefect, finite-size charge corrections, 13 runs: 1 to 4 s each on 4 vCPUs, summing to 27 s.", "Its runs, timed or not, include those on the perfect crystal, and the semilocal search for the defect's structures."]}}